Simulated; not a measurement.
{"formula": "Pd3Cu", "space_group": "Imm2", "property": "electric field gradients and quadrupole couplings", "method": {"name": "r²SCAN", "program": "our DFT code", "known_error": "In our tests on 74 crystals, none a known magnet or with a U, 83 quadrupole couplings lay typically 10% from the measured ones, but small ones can be far off, and in four salts with nearly degenerate d orbitals Fe's Mössbauer splittings were mostly 1.6 to 3 times too large."}, "notes": ["The gradients are for atoms at rest. Vzz is the tensor's principal value of largest size. A coupling is the size of eQVzz/h, for the isotope's tabulated quadrupole moment Q (Stone, IAEA, INDC(NDS)-0833, 2021). A site's number counts its element's sites in the structure's order.", "The gradients are those of the magnetic state, whose order, uneven filling of the orbitals or slight distortion can give a site a gradient or an asymmetry that the structure's symmetry forbids. Where it makes a site's atoms differ, the largest is given. An NQR line leaves out the hyperfine field of that order, which would split it."], "caution": "Some of these results are doubtful; see the notes after them.", "values": {"sites": {"Pd1": {"Vzz_1e21_V_per_m2": -0.6, "asymmetry": 0.33, "isotope": "105Pd", "quadrupole_coupling_size_MHz": 9.65, "highest_NQR_line_MHz": 2.84}, "Pd2": {"Vzz_1e21_V_per_m2": -1.1, "asymmetry": 0.42, "isotope": "105Pd", "quadrupole_coupling_size_MHz": 17.5, "highest_NQR_line_MHz": 5.08}, "Cu": {"Vzz_1e21_V_per_m2": 0.87, "asymmetry": 0.23, "Vzz_axis": "along a (towards a neighbouring Cu)", "isotope": "63Cu", "quadrupole_coupling_size_MHz": 4.61, "highest_NQR_line_MHz": 2.33}}}, "structure": {"cell": {"a": 2.73, "b": 8.89, "c": 4.687}, "sites": [["Pd", "2a", 0, 0, 0], ["Pd", "4d", 0, 0.2451, 0.3405], ["Cu", "2b", 0, 0.5, 0.0071]], "relaxed_in": "r²SCAN", "starting_structure": "a calculated one from the Alexandria database"}, "ground_state": {"method": "r²SCAN", "program": "our DFT code", "energy_above_hull_meV_per_atom": 33, "magnetic_order": "ferromagnetic", "kind_of_order_is_decided_in_this_method": false}, "notes_on_the_results": {"notes": ["By Löwdin's projections, Cu's d orbitals hold 9.80 electrons, and dxy + dx²−y² − (dxz + dyz)/2 − dz² is −0.01, with z along the axis of Vzz. These counts move charge from anions to cations, so they compare only between sites with like neighbours, and to about 0.03 electron. A positive imbalance makes Vzz more positive, but uneven p orbitals, which aren't counted, often outweigh it.", "The gradient at Pd1 and Pd2 is what is left of large parts that cancel. In our repeats of gradients over 0.3 × 10²¹ V/m² that passed our other checks, our DFT code's and VASP's sizes differed by over a quarter at 3 of 36 sites of Pd and 12 of 55 of Pt.", "At Pd1 and Pd2, a coarser mesh of k-points may change the gradient by up to a quarter, or by 0.04 × 10²¹ V/m² where it is small.", "The remaining notes are on the crystal's structure and ground state.", "Another structure of this formula, one built by analogy with a form of Pd₃Au, in space group Pm-3m, lies 33 meV per atom below the crystal.", "The magnetic order is undecided, since the lowest states are too close to rank with confidence. DFT often gives a metal weak moments that the real one lacks, so this one's may not be real."]}, "run_times": {"this_property": ["Our DFT code, r²SCAN single point with electric field gradients, 2 runs (4 atoms, spin-polarised): 2.0 min (7,680 k-points) and 6.1 min (18,432 k-points) on 16 vCPUs (Intel Xeon).", "Our DFT code, r²SCAN single point (4 atoms, 3,840 k-points, spin-polarised): 37 s on 16 vCPUs (AMD EPYC).", "Together these used 2.3 vCPU-hours."]}}